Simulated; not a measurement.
{"formula": "Na2InCrO4", "space_group": "P2/m", "property": "band gap", "method": {"name": "HSE06, without phonons or spin–orbit coupling", "program": "dft", "known_error": "In our tests on 44 magnetic insulators of 3d metals, HSE06 missed the measured gap, mostly an edge of absorption, by 0.7 eV on average, and was usually too wide."}, "notes": ["Whether the gap is direct is judged in the zone of the magnetic cell, which is twice as large as the crystal's primitive cell and folds its bands.", "Excitations within a partly filled d shell can absorb light far below this gap.", "HSE06 with spin–orbit coupling isn't set up here for magnets.", "Spin–orbit coupling, which is left out, may change this gap.", "The remaining notes are on the crystal's structure and ground state.", "r²SCAN+U can choose the wrong magnetic order, or give one to a crystal that really has none."], "structure": {"cell": {"a": 5.415, "b": 3.117, "c": 5.663, "beta": 108.69}, "sites": [["Na", "1a", 0, 0, 0], ["Na", "1e", 0.5, 0.5, 0], ["In", "1f", 0, 0.5, 0.5], ["Cr", "1g", 0.5, 0, 0.5], ["O", "2m", 0.2547, 0, 0.7097], ["O", "2n", 0.2831, 0.5, 0.2985]], "relaxed_in": "r²SCAN+U (U = 1 eV on Cr)", "starting_structure": "a calculated one from the Alexandria database"}, "values": {"band_gap_eV": 4.25, "gap_type": "indirect", "least_direct_gap_eV": 4.29, "band_gap_with_spin_orbit_eV": null, "sizes_of_the_largest_moments_within_atomic_spheres_μB": {"Cr": 2.54}}, "ground_state": {"method": "r²SCAN+U", "program": "dft", "energy_above_hull_meV_per_atom": 42, "band_gap_eV": 3.12, "magnetic_order": "antiferromagnetic"}, "run_times": {"this_property": ["HSE06 single point with band energies (16 atoms, 30 k-points, bands at 9 k-points, spin-polarised): 30 s on 16 vCPUs (Intel Xeon)."]}}